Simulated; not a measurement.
{"formula": "BaPoO3", "space_group": "P2_1/m", "property": "refractive index and optical absorption", "method": {"name": "r²SCAN by independent particles, moved to HSE06's gap, without excitons, local fields, phonons or spin–orbit coupling", "program": "dft", "known_error": "In our tests on 54 crystals with direct gaps over 1.2 eV, it missed the refractive index measured below the gap by 3% on average, while Abbe numbers were about a quarter too high, and absorption near the edge was often only half the measured."}, "notes": ["If p, d or f levels of Po form a band edge, spin–orbit coupling mixes them, which can brighten a weak or forbidden transition, though not one that parity forbids, and can shrink the spread between polarisations.", "The onsets share the error of HSE06's gap. We have no test against measurement on compounds of Po or At, and in our tests on 56 of Tl, Pb or Bi, HSE06 without spin–orbit coupling missed the measured gap by 0.5 eV on average, and was usually too wide.", "Coordinates of k are in the reciprocal axes of the conventional cell.", "The remaining notes are on the crystal's structure and ground state.", "Nearly all the compounds of Po from which the hull is built are copies of like elements' compounds, so a missing competing phase is likelier than usual.", "Without spin–orbit coupling, the gap in r²SCAN of a compound of Pb, Bi or Po can be far wider than the real one, as it is in PbTe and Bi₂Te₃.", "With spin–orbit coupling a gap in r²SCAN is usually too narrow, so it needn't be nearer the real one than the gap without."], "caution": "Some of these results are doubtful; see the notes after them.", "structure": {"cell": {"a": 4.36, "b": 6.264, "c": 7.338, "beta": 106.22}, "sites": [["Ba", "2e", 0.1711, 0.25, 0.3365], ["Po", "2e", 0.4236, 0.25, 0.8657], ["O", "2e", 0.9221, 0.25, 0.9004], ["O", "4f", 0.3319, 0.0137, 0.6776]], "relaxed_in": "r²SCAN", "starting_structure": "a guess, made by putting other elements into another crystal's structure, with its cell estimated from like compounds, by learned potentials and a fit to DFT's volumes"}, "values": {"refractive_index_at_long_wavelengths": 2.13, "electronic_permittivity": 4.52, "refractive_index_at_589_nm": 2.25, "refractive_index_at_589_nm_by_polarisation": {"nearly perpendicular to the ab plane": 2.04, "along b": 2.19, "at 3° from a": 2.49}, "birefringence_at_long_wavelengths": 0.343, "birefringence_at_589_nm": 0.449, "abbe_number": null, "onset_of_direct_absorption_at_1_per_μm_eV": 2.38, "onset_above_band_gap_eV": 0.04, "onset_of_direct_absorption_at_10_per_μm_eV": 3.88, "direct_absorption_at_589_nm_per_μm": 0, "efficiency_of_an_ideal_solar_cell_0.5_μm_thick_by_direct_absorption_percent": 12.6}, "ground_state": {"method": "r²SCAN", "program": "dft", "energy_above_hull_meV_per_atom": 24, "magnetic_order": "none"}, "notes_on_the_results": {"notes": ["Every transition is moved up by 0.52 eV, which makes the least direct gap 2.35 eV, as in HSE06. That is also its band gap, to within 0.02 eV.", "The transition across r²SCAN's least direct gap, at the zone-boundary point k = (0.5, 0, 0), is weak: its Kane energy 2|p|²/m is 0.36 eV, as a mean over polarisations. The first transition at that point whose mean Kane energy is 1 eV or more lies 1.55 eV higher.", "Some polarisation reaches 1 per μm at 2.35 eV, and at 3.76 eV all of them do, a spread of 1.41 eV. The first polarisation lies along b and the last at 3° from c, 90° apart.", "Up to 9 eV, the mean ε₂, smoothed by 0.1 eV, has peaks of 4.3 at 4.1 eV, 4.9 at 4.7 eV, 4.9 at 6.5 eV and 4.3 at 8.1 eV.", "The mean index rises by 0.0861 from 656 to 486 nm, for an Abbe number of 14.5, which doesn't count, since the crystal absorbs at or near those wavelengths.", "Sunlight (AM1.5G) offers 8.4 mA/cm² above the band gap of 2.34 eV, of which a film 500 nm thick on a mirror, with no reflection at its front, absorbs 6.8. With only the radiative loss of a perfect absorber with that gap, a film's efficiency would be 12.6%.", "Spin–orbit coupling, which is left out, narrows the least direct gap by 0.16 eV, and may move the onsets by as much.", "The remaining notes are on the crystal's structure and ground state.", "The crystal lies 24 meV per atom above another structure of this formula, one built by analogy with a form of BaPbO₃, in space group I4/mcm."]}, "run_times": {"this_property": ["HSE06 single point with band energies (10 atoms, 54 k-points, bands at 3 k-points): 24 s on 16 vCPUs (Intel Xeon).", "r²SCAN single point with independent-particle optics, 2 runs (10 atoms, 90 k-points): 39 s (1 k-point for the optics, 27 empty bands) and 17 min (48 empty bands, k·p interpolation between the k-points) on 4 vCPUs (Intel Xeon).", "Together these used 76 vCPU-minutes."]}}